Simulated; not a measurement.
{"formula": "Ce3Mn4Sn4", "space_group": "Immm", "property": "a calculation that gave no result", "of": {"calculation": "small strains"}, "method": {"name": "small strains, for the crystal as relaxed in r²SCAN", "program": "The DFT code for the ground state"}, "notes": ["The remaining notes are on the crystal's structure and ground state.", "r²SCAN leaves the 4f electron of trivalent Ce at the Fermi level, which can make an insulator a metal. A partly filled 4f shell has several states in r²SCAN, and a calculation can end in one that is up to 0.1 eV per atom above the lowest.", "r²SCAN can give a metal moments that are too large, or that the real one lacks, and can choose the wrong order.", "r²SCAN's large moments on Mn made several metals' volumes over 5% too large in our tests."], "caution": "The crystal's structure or ground state is in some doubt; see the notes after the results.", "structure": {"cell": {"a": 4.642, "b": 7.511, "c": 15.168}, "sites": [["Ce", "2a", 0, 0, 0], ["Ce", "4j", 0.5, 0, 0.3744], ["Mn", "8l", 0, 0.3131, 0.326], ["Sn", "4h", 0, 0.197, 0.5], ["Sn", "4i", 0, 0, 0.2177]], "relaxed_in": "r²SCAN", "starting_structure": "a calculated one from the Open Quantum Materials Database"}, "notes_on_the_results": {"notes": ["A strained cell's electrons did not reach self-consistency.", "The remaining notes are on the crystal's structure and ground state.", "The magnetic order is undecided, since the lowest states are too close to rank with confidence.", "In its magnetic order, a distortion shifts atoms by up to 0.01 Å, which is averaged out in the structure that is given.", "A further run with spin–orbit coupling ended with markedly other moments than the ground state's, which may or may not be the coupling's doing."]}, "run_times": {"this_calculation": ["r²SCAN relaxation in a fixed cell for the elastic constants, 2 runs (22 atoms, 336 k-points, spin-polarised): 37 min (4 steps) and 58 min (5 steps) on 16 vCPUs (AMD EPYC).", "r²SCAN relaxation in a fixed cell for the elastic constants, with its SCF unconverged, 5 runs (22 atoms, 336 k-points, spin-polarised): 18 to 54 min each on 16 vCPUs (AMD EPYC), summing to 2.9 h.", "Together these used 72 vCPU-hours."], "relaxation_and_ground_state": ["r²SCAN single point (11 atoms, 48 k-points, spin-polarised): 98 s on 4 vCPUs (AMD EPYC).", "r²SCAN single point, 41 runs (spin-polarised): from 42 s (11 atoms, 200 k-points, light settings) to 11 min (22 atoms, 120 k-points, light settings) on 16 vCPUs (AMD EPYC), summing to 1.9 h.", "r²SCAN single point, 3 runs (22 atoms, spin-polarised): from 16 min (200 k-points) to 23 min (160 k-points) on 32 vCPUs (AMD EPYC), summing to 60 min.", "r²SCAN relaxation, 7 runs (spin-polarised): from 4.8 min (11 atoms, 160 k-points, 8 steps) to 52 min (22 atoms, 80 k-points, 5 steps) on 16 vCPUs, summing to 2.3 h.", "r²SCAN relaxation (22 atoms, 160 k-points, spin-polarised, 4 steps): 49 min on 32 vCPUs (AMD EPYC).", "r²SCAN relaxation, with its SCF unconverged (11 atoms, 135 k-points, spin-polarised): 2.6 min on 16 vCPUs (AMD EPYC).", "r²SCAN single point, with its SCF unconverged (22 atoms, 200 k-points, spin-polarised): 11 min on 16 vCPUs (AMD EPYC).", "r²SCAN single point with band energies, 3 runs (22 atoms, 200 k-points, bands at 98 k-points, spin-polarised): 8.3 to 8.8 min each on 16 vCPUs (AMD EPYC), summing to 26 min.", "r²SCAN single point with density of states (22 atoms, 32 k-points, 256-point k-mesh for the density of states, spin-polarised): 3.5 min on 16 vCPUs (AMD EPYC).", "r²SCAN+SOC single point with density of states (22 atoms, 32 k-points, 256-point k-mesh for the density of states): 43 min on 16 vCPUs (AMD EPYC).", "Together these used 149 vCPU-hours."]}}